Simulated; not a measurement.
{"formula": "Ba2MgC6O6N6", "space_group": "R-3", "property": "refractive index and optical absorption", "method": {"name": "r²SCAN by independent particles, moved to HSE06's gap, without excitons, local fields, phonons or spin–orbit coupling", "program": "dft", "known_error": "In our tests on 54 crystals with direct gaps over 1.2 eV, it missed the refractive index measured below the gap by 3% on average, while Abbe numbers were about a quarter too high, and absorption near the edge was often only half the measured."}, "notes": ["Local fields, which are strong in a molecule or a molecular ion, would lower the index most along its bonds, and can halve the birefringence, though they hardly changed a carbonate's.", "Coordinates of k are in the reciprocal axes of the conventional cell.", "The remaining notes are on the crystal's structure and ground state.", "The gap in r²SCAN is typically 20 to 30% too narrow, by our tests."], "values": {"refractive_index_at_long_wavelengths": 1.85, "electronic_permittivity": 3.44, "refractive_index_at_589_nm": 1.89, "refractive_index_at_589_nm_by_polarisation": {"across c": 2.0, "along c": 1.64}, "birefringence_at_long_wavelengths": 0.328, "birefringence_at_589_nm": 0.356, "abbe_number": 37, "onset_of_direct_absorption_at_1_per_μm_eV": 5.76, "onset_above_band_gap_eV": 0.06, "onset_of_direct_absorption_at_10_per_μm_eV": 5.86, "direct_absorption_at_589_nm_per_μm": 0, "efficiency_of_an_ideal_solar_cell_0.5_μm_thick_by_direct_absorption_percent": 0.0}, "structure": {"cell": {"a": 6.986, "c": 16.979}, "sites": [["Ba", "6c", 0, 0, 0.2159], ["Mg", "3a", 0, 0, 0], ["C", "18f", 0.0583, 0.2121, 0.5897], ["O", "18f", 0.0265, 0.7771, 0.0778], ["N", "18f", 0.0595, 0.219, 0.4101]], "relaxed_in": "r²SCAN", "starting_structure": "a measured one from the Crystallography Open Database"}, "ground_state": {"method": "r²SCAN", "program": "dft", "energy_above_hull_meV_per_atom": 2, "magnetic_order": "none"}, "notes_on_the_results": {"notes": ["Every transition is moved up by 0.94 eV, which makes the least direct gap 5.70 eV, as in HSE06. That is also its band gap.", "The transition across r²SCAN's least direct gap, at the zone-boundary point k = (0, 0.5, 1), is forbidden or nearly so: its Kane energy 2|p|²/m is under 0.01 eV. The first transition at that point whose mean Kane energy is 1 eV or more lies 0.63 eV higher.", "Some polarisation reaches 1 per μm at 5.75 eV, and at 5.97 eV all of them do, a spread of 0.22 eV. By axis, it is first reached at 5.75 eV across c and 5.97 eV along c.", "Up to 13 eV, the mean ε₂, smoothed, has peaks of 8.5 at 6.6 eV and 2.6 at 9.4 eV.", "The onsets share the error of HSE06's gap. In our tests on crystals other than halides to which it gave 4 to 6 eV, HSE06 missed 14 measured band gaps by 0.4 eV on average, nearly always too narrow, and 28 edges of absorption by as much, either way."]}, "run_times": {"this_property": ["HSE06 single point with band energies (21 atoms, 3×3×3 k-mesh, bands at 2 k-points): 25 s on 16 vCPUs (AMD EPYC).", "r²SCAN single point with independent-particle optics, 2 runs (21 atoms, 4×4×4 k-mesh): 18 s (1 k-point for the optics, 47 empty bands) and 9.8 min (66 empty bands) on 4 vCPUs (AMD EPYC).", "Together these used 47 vCPU-minutes."]}}